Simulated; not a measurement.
{"formula": "SbOF", "space_group": "P2_1/m", "property": "band gap", "method": {"name": "HSE06, without phonons or spin–orbit coupling, but for the values that name the coupling", "program": "dft", "known_error": "In our tests on crystals other than halides to which it gave 4 to 6 eV, HSE06 missed 14 measured band gaps by 0.4 eV on average, nearly always too narrow, and 28 edges of absorption by as much, either way."}, "notes": ["HSE06's band edges were sought on its k-mesh, at points where the ground state's bands lie at or near their edges, and where its own levels pointed to a narrower gap. So a place that symmetry doesn't fix is usually taken from those bands, and is only rough.", "The change that spin–orbit coupling makes to the gap is from HSE06 made self-consistent with it.", "Coordinates of k are in the reciprocal axes of the conventional cell."], "caution": "The crystal's structure or ground state is in some doubt; see the notes after the results.", "values": {"band_gap_eV": 4.28, "gap_type": "indirect", "valence_top_at": "zone-boundary point k = (0.5, 0, −0.5)", "conduction_bottom_at": "near k = (0.5, 0.4, −0.5)", "least_direct_gap_eV": 4.37, "least_direct_gap_at": "near k = (0.42, 0, −0.33)", "band_gap_with_spin_orbit_eV": 4.25, "least_direct_gap_with_spin_orbit_eV": 4.36}, "structure": {"cell": {"a": 4.959, "b": 4.087, "c": 5.608, "beta": 116.84}, "sites": [["Sb", "2e", 0.1501, 0.25, 0.2639], ["O", "2e", 0.9636, 0.25, 0.8643], ["F", "2e", 0.7661, 0.25, 0.2862]], "relaxed_in": "r²SCAN+rVV10", "starting_structure": "a calculated one from the Alexandria database"}, "ground_state": {"method": "r²SCAN+rVV10", "program": "dft", "energy_above_hull_meV_per_atom": 21, "band_gap_eV": 3.61, "band_gap_with_spin_orbit_eV": 3.59, "magnetic_order": "none"}, "notes_on_the_results": {"notes": ["The remaining notes are on the crystal's structure and ground state.", "The crystal's relaxation moved far from the starting structure.", "The crystal lies 21 meV per atom above another structure of this formula, a measured one (COD 1528321) in space group Pnma."]}, "run_times": {"this_property": ["HSE06 single point with band energies, 2 runs (6 atoms): 4 s (36 k-points, bands at 3 k-points) and 8 s (75 k-points, bands at 6 k-points) on 16 vCPUs (Intel Xeon).", "HSE06+SOC single point with band energies (6 atoms, 36 k-points, bands at 3 k-points): 37 s on 16 vCPUs (Intel Xeon).", "Together these used 13 vCPU-minutes."]}}